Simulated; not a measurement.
{"formula": "Ca2In2O5", "space_group": "Ima2", "property": "Seebeck coefficient against doping and temperature", "of": {"carriers": "electrons"}, "method": {"name": "Boltzmann equation at a constant relaxation time, on r²SCAN's bands with spin–orbit coupling", "program": "The DFT code and BoltzTraP2 26.3.1", "known_error": "In our only tests with gaps over 1 eV in r²SCAN, on three oxides and TiCoSb, whose gaps reach 2.2 eV, it fell short of all 14 measured coefficients, typically by a third."}, "notes": ["BoltzTraP2 interpolated the bands from 165 k-points that symmetry leaves distinct, and misses further points near the edges by about 1 meV.", "Each mass is that of one parabolic band with as many electrons and the same conductivity or Seebeck coefficient.", "The values without an axis are for grains of all orientations side by side.", "While one sign of carrier conducts, the coefficient depends on how the relaxation time changes with energy, and not on its length. The second set of values has scattering in proportion to the density of states, which in doped crystals missed measurements by more, nearly always falling short, and sometimes had the wrong sign.", "The highest power factor is sought among the dopings of 10¹⁷ to 10²¹ per cm³ that give the coefficient the carriers' own sign, and leave the Fermi level within 0.5 eV of the gap.", "Doping only moves the Fermi level in the static crystal's bands, which is crude at 10²¹ per cm³. Phonon drag and polarons are left out, and whether the crystal can be so doped or so heated isn't calculated.", "The remaining notes are on the crystal's structure and ground state.", "The gap of an oxide of Zn, Cd, In or tetravalent Sn in r²SCAN is often half the real one."], "caution": "Some of these results are doubtful; see the notes after them.", "values": {"net_doping_per_cm3": [1e+18, 1e+19, 1e+20, 1e+21], "seebeck_coefficient_microvolt_per_K": {"300 K": [-362, -176, -51, null], "600 K": [-453, -259, -98, null], "900 K": [-507, -311, -136, null]}, "seebeck_coefficient_with_scattering_by_density_of_states_microvolt_per_K": {"300 K": [-312, -134, -29, null], "600 K": [-402, -210, -61, null], "900 K": [-453, -259, -90, null]}, "seebeck_coefficient_by_axis_microvolt_per_K": {"a": {"300 K": [-362, -176, -51, null], "600 K": [-452, -258, -97, null], "900 K": [-506, -310, -134, null]}, "b": {"300 K": [-362, -176, -51, null], "600 K": [-453, -259, -98, null], "900 K": [-507, -311, -136, null]}, "c": {"300 K": [-362, -176, -52, null], "600 K": [-453, -260, -99, null], "900 K": [-508, -313, -137, null]}}, "conductivity_over_relaxation_time_1e18_per_ohm_m_s": {"300 K": [0.076, 0.75, 6.9, null], "600 K": [0.073, 0.72, 6.7, null], "900 K": [0.07, 0.69, 6.5, null]}, "conductivity_over_relaxation_time_by_axis_1e18_per_ohm_m_s": {"a": {"300 K": [0.079, 0.78, 7.1, null], "600 K": [0.076, 0.75, 6.9, null], "900 K": [0.072, 0.72, 6.7, null]}, "b": {"300 K": [0.07, 0.7, 6.3, null], "600 K": [0.067, 0.67, 6.2, null], "900 K": [0.064, 0.64, 6.0, null]}, "c": {"300 K": [0.079, 0.78, 7.2, null], "600 K": [0.076, 0.76, 7.1, null], "900 K": [0.073, 0.73, 6.9, null]}}, "undoped_seebeck_coefficient_microvolt_per_K": {"900 K": -355}, "undoped_seebeck_coefficient_with_scattering_by_density_of_states_microvolt_per_K": {"900 K": -788}, "undoped_seebeck_coefficient_by_axis_microvolt_per_K": {"a": {"900 K": -957}, "b": {"900 K": -384}, "c": {"900 K": -14}}, "undoped_conductivity_over_relaxation_time_1e18_per_ohm_m_s": {"900 K": 0.00051}, "undoped_conductivity_over_relaxation_time_by_axis_1e18_per_ohm_m_s": {"a": {"900 K": 0.00038}, "b": {"900 K": 0.00047}, "c": {"900 K": 0.0007}}, "undoped_carriers_of_each_sign_per_cm3": {"900 K": 5200000000000000.0}, "fermi_level_above_the_conduction_band_bottom_eV": {"300 K": [-0.04, 0.03, 0.2, null], "600 K": [-0.14, -0.01, 0.19, null], "900 K": [-0.26, -0.08, 0.17, null]}, "conductivity_mass_in_electron_masses": {"300 K": [0.37, 0.37, 0.41, null], "600 K": [0.39, 0.39, 0.42, null], "900 K": [0.4, 0.41, 0.43, null]}, "seebeck_mass_in_electron_masses": {"300 K": [0.36, 0.36, 0.37, null], "600 K": [0.36, 0.37, 0.38, null], "900 K": [0.37, 0.37, 0.38, null]}, "highest_power_factor_over_relaxation_time_1e10_W_per_m_K2_s": {"300 K": 2.5, "600 K": 6.7, "900 K": 12}, "doping_at_that_power_factor_per_cm3": {"300 K": 2e+19, "600 K": 5e+19, "900 K": 1e+20}, "seebeck_coefficient_at_that_power_factor_microvolt_per_K": {"300 K": -136, "600 K": -134, "900 K": -138}, "gap_of_these_bands_eV": 1.52}, "structure": {"cell": {"a": 15.039, "b": 5.889, "c": 5.76}, "sites": [["Ca", "8c", 0.1103, 0.0164, 0], ["In", "4a", 0, 0, 0.4731], ["In", "4b", 0.25, 0.547, 0.0196], ["O", "4b", 0.25, 0.619, 0.38], ["O", "8c", 0.0335, 0.7393, 0.2292], ["O", "8c", 0.1395, 0.1137, 0.4018]], "relaxed_in": "r²SCAN", "starting_structure": "a guess, made by putting other elements into another crystal's structure, and relaxing or resizing it with learned potentials"}, "ground_state": {"method": "r²SCAN", "program": "dft", "energy_above_hull_meV_per_atom": 101, "magnetic_order": "none"}, "notes_on_the_results": {"notes": ["The bands have a gap of 1.52 eV, against a gap of 1.52 eV without spin–orbit coupling.", "Within 0.3 eV of their bottom, the conduction bands have minima at Γ (one valley).", "The undoped values hang on the gap, and the coefficient above all on the assumption that electrons and holes have the same relaxation time. At 900 K they hold only for a perfect crystal, since a real one's defects can outnumber so few carriers. At 900 K the coefficient can be tens of μV/K off, since the sums count no state over 18 kT from the Fermi level. At 300 and 600 K the gap is too wide for the sums to give them.", "A null Seebeck coefficient at one doping is where the Fermi level would lie over 0.5 eV beyond the gap, which wasn't calculated.", "The remaining notes are on the crystal's structure and ground state.", "Another structure of this formula, one from the Materials Project in space group Pnma, lies 31 meV per atom below the crystal."]}, "run_times": {"this_property": ["r²SCAN+SOC single point with band energies, 3 runs (18 atoms, 32 k-points): from 39 s (bands at 32 k-points) to 92 s (bands at 87 k-points) on 16 vCPUs (Intel Xeon), summing to 3.5 min.", "BoltzTraP2, band interpolation and Boltzmann transport (18 atoms, 12 bands, 165 irreducible k-points): 6 s on 4 vCPUs (AMD EPYC).", "BoltzTraP2, band interpolation and search for valleys (18 atoms, 12 bands, 165 irreducible k-points): 3 s on 4 vCPUs (AMD EPYC).", "Together these used 57 vCPU-minutes."]}}